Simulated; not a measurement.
{"material": "amorphous SiO₂/largely crystalline HfO₂ with an oxide layer of Ce", "family": "dipole layers between amorphous silica and largely crystalline hafnia", "design": {"dopant": "Ce", "codopant": null, "share": 50}, "added_cations_1e14_per_cm2": {"Ce": 7.26}, "method": "Learned potentials made this structure. NEP89 quenched the two films, and PET-MAD relaxed them, and then, with every mass set to 25 u, melted the middle of the stack at 5000 K, held it at 3200 K for 4.5 ps, cooled it to 1400 K in 9 ps and then to 100 K, and relaxed it. r²SCAN at 500 eV (PAW, Γ point, dipole correction) then relaxed it for up to 12 steps, towards 0.12 eV/Å. Atoms tagged 0 stayed where the potentials put them, and those tagged 2 moved as one body. The undoped stacks' and crystalline oxides' values were calculated beforehand in the DFT code, with the same PAW files. A threshold shift is the vacuum step of a blank, which is the same stack with a layer of HfO₂, less this stack's.", "check_against_measurements": "This method missed its check: for six elements, differences between mean shifts were 0.32 V off, where 0.25 was allowed and predicting no change gives 0.44. That supports a large change's direction, and not its size. The other quantities are unchecked. No measured shift was compared for Ce.", "limits": "There is no silicon channel, gate metal or fixed charge, and the layer was put at the interface by hand. The potentials have no explicit long-range electrostatics. PET-MAD's energies favour large dipoles more than r²SCAN's do, so it probably exaggerates differences between layers. The slab's free faces can set its gap. The melt's height is fixed by an assumed volume for each oxide, which the added thickness mostly repeats.", "note": "This is one small glass. Its step scatters from glass to glass by 0.6 to 1.2 V, depending on the layer, so only the mean of many is a prediction. A state's shares are as the DFT code divides it among the atoms, and another division would give other shares.", "zero_of_the_shifts": "The blank only adds HfO₂ to HfO₂, which should shift nothing, yet its vacuum step lies 0.26 ± 0.05 V from that of the stack with no layer, for an unknown cause. So the zero of these shifts is unsure by about that much, and those from the blank were mostly more negative than the measured ones.", "threshold_shift_of_all_cells_V": {"mean": -0.481, "standard_error": 0.057, "cells": 124, "mean_from_the_stack_with_no_layer": -0.22}, "r2SCAN": {"vacuum_step_hafnia_less_silica_eV": -1.282, "slab_gap_eV": 1.3, "highest_filled_state_shares": {"O": 0.95, "Si": 0.0, "Hf": 0.05, "Ce": 0.0}, "lowest_empty_state_shares": {"O": 0.04, "Si": 0.0, "Hf": 0.0, "Ce": 0.96}, "threshold_shift_V": -0.218, "largest_force_left_eV_per_angstrom": 0.256, "dopants": {"Ce": {"effective_coordination_number": 4.89, "oxygen_bond_angstrom": 2.233, "share_of_its_oxygens_on_Si": 0.42, "share_of_its_oxygens_on_Hf": 0.61}}, "Si_O_Si_bridges": 41, "oxygens_on_one_Si": 14, "O_O_bonds": 0}, "structure_from_the_learned_potentials": {"cell_angstrom": [10.5, 10.5, 30.0], "elements": "O Si O O O O Si O O O Si O O O Si O O Si O Si O Si O O O Si O Si Si O Si Si O O O O Si O O O O O Si O O O O O Si Si Si Si O O O O O O O O Si O O Si Si Si O O Si O Si O O Hf O Hf Hf Hf Hf O Hf O Hf Hf O O Hf O Hf O Hf O Hf O O Hf O O O Hf O Hf O O O O O O O O O O Hf O O O O O O O O O O O Hf Hf Hf O Hf O O Hf O O O O Hf O Hf O Hf O O O Ce O O O O O O Ce Ce Ce O O O Ce O O Ce Ce O Ce O O O O", "tags": "010100001001101001000101011101000010001111011110110101011011111010010011112211221221121212112222111112212221122121222111122212211112121112222121111111111111111111111111", "positions_angstrom": [[2.121, 7.28, 5.438], [7.118, 8.265, 9.922], [10.264, 1.556, 8.174], [6.5, 2.805, 15.694], [2.691, 8.242, 7.928], [8.355, 8.876, 6.993], [4.831, 10.38, 6.322], [0.05, 10.174, 6.213], [2.809, 9.487, 13.665], [6.27, 8.581, 8.561], [0.687, 0.964, 6.95], [0.922, 7.512, 12.553], [4.195, 3.905, 13.263], [10.127, 7.461, 5.81], [1.585, 6.421, 11.531], [0.096, 8.623, 8.225], [5.405, 4.219, 6.588], [6.322, 5.326, 10.049], [1.073, 3.748, 7.778], [0.381, 2.865, 8.933], [3.674, 9.359, 5.744], [8.532, 3.525, 10.686], [3.021, 3.514, 5.915], [8.575, 4.206, 12.162], [0.8, 4.905, 5.455], [3.064, 6.074, 15.514], [4.692, 1.419, 14.221], [3.577, 2.446, 13.76], [0.868, 6.426, 6.022], [7.231, 4.02, 9.849], [1.425, 3.586, 6.203], [3.498, 0.993, 8.545], [4.831, 1.484, 5.848], [4.603, 10.494, 7.915], [8.693, 8.76, 10.096], [6.742, 6.724, 6.831], [9.913, 8.779, 6.763], [4.023, 2.496, 8.147], [3.435, 0.964, 10.146], [1.075, 1.828, 17.303], [9.172, 10.312, 12.326], [3.182, 6.106, 11.788], [6.857, 8.356, 7.075], [5.556, 5.136, 11.463], [3.5, 7.515, 19.408], [9.75, 3.761, 9.648], [7.198, 6.664, 10.114], [1.055, 6.288, 7.641], [4.042, 4.74, 11.847], [10.128, 7.441, 13.559], [1.317, 7.613, 8.531], [8.395, 9.036, 11.697], [0.813, 2.128, 5.8], [0.866, 5.005, 11.834], [2.126, 0.716, 7.692], [4.02, 7.345, 14.986], [3.517, 3.635, 10.78], [6.137, 9.443, 6.079], [8.446, 1.925, 11.006], [1.457, 7.134, 10.065], [3.997, 9.028, 14.628], [1.33, 2.37, 10.142], [9.112, 3.525, 14.956], [5.452, 5.758, 7.202], [8.87, 1.428, 12.493], [3.242, 7.932, 6.41], [4.287, 6.706, 6.595], [6.752, 8.992, 11.376], [4.372, 2.923, 6.604], [5.309, 5.519, 8.808], [2.732, 2.232, 10.895], [9.739, 6.01, 14.18], [0.693, 4.329, 16.427], [2.422, 3.254, 16.914], [2.569, 3.561, 22.54], [4.32, 4.975, 23.026], [9.405, 3.541, 20.436], [0.88, 0.481, 18.807], [4.319, 10.223, 23.04], [6.074, 6.087, 22.746], [5.683, 3.885, 17.188], [9.568, 3.558, 22.544], [0.819, 4.973, 23.026], [7.798, 0.861, 19.23], [4.341, 4.915, 20.936], [2.569, 0.835, 22.744], [9.37, 8.642, 20.377], [4.318, 8.849, 24.512], [4.25, 0.888, 19.384], [7.815, 3.6, 24.499], [3.248, 8.452, 17.495], [7.736, 2.288, 20.716], [9.57, 2.307, 24.128], [2.568, 8.809, 22.556], [4.316, 3.603, 24.497], [0.82, 10.221, 23.04], [2.269, 6.838, 16.751], [7.853, 4.839, 20.917], [2.304, 4.463, 18.584], [2.417, 8.737, 20.538], [9.809, 1.868, 19.266], [7.821, 4.973, 23.03], [0.819, 6.407, 24.557], [2.811, 9.967, 18.845], [4.32, 1.164, 24.556], [6.066, 3.563, 22.542], [6.067, 8.811, 22.556], [5.248, 7.796, 17.538], [6.831, 5.296, 16.184], [0.82, 1.163, 24.558], [0.822, 3.602, 24.497], [5.978, 0.15, 18.811], [2.57, 7.554, 24.136], [8.245, 1.033, 17.106], [7.825, 6.407, 24.56], [9.569, 0.83, 22.749], [6.071, 0.836, 22.746], [0.673, 7.567, 19.973], [3.892, 4.816, 16.191], [6.803, 2.843, 18.526], [8.071, 10.126, 20.879], [9.571, 6.085, 22.742], [9.567, 8.807, 22.555], [4.319, 6.408, 24.556], [6.198, 3.701, 20.377], [7.818, 10.221, 23.042], [6.07, 2.311, 24.127], [9.492, 4.442, 18.599], [2.713, 3.664, 20.398], [0.797, 4.418, 20.863], [0.796, 10.042, 20.784], [2.57, 2.312, 24.126], [1.1, 9.436, 17.327], [2.568, 6.088, 22.741], [5.823, 5.152, 18.85], [4.575, 2.452, 20.511], [9.705, 9.225, 16.584], [7.82, 1.162, 24.562], [9.571, 7.554, 24.136], [0.82, 8.849, 24.512], [6.071, 7.556, 24.137], [4.083, 10.027, 20.937], [7.815, 8.847, 24.513], [4.164, 2.438, 17.628], [7.32, 4.371, 14.038], [9.679, 7.296, 17.212], [6.72, 6.314, 13.834], [10.446, 8.576, 14.681], [7.76, 9.176, 15.85], [10.333, 1.949, 12.982], [2.67, 1.858, 12.477], [5.782, 7.134, 19.645], [0.984, 0.128, 13.96], [9.465, 2.771, 16.951], [8.818, 7.851, 12.685], [7.795, 7.537, 19.836], [2.104, 5.556, 14.368], [6.554, 7.389, 15.62], [7.652, 1.583, 13.549], [10.267, 0.511, 15.44], [6.529, 0.687, 15.214], [0.476, 5.976, 18.162], [9.44, 9.834, 18.696], [0.442, 4.238, 13.842], [5.573, 9.233, 14.329], [2.373, 2.624, 14.852], [3.762, 9.744, 16.086], [2.228, 1.812, 19.73]]}, "structure_after_r2SCAN": {"cell_angstrom": [10.5, 10.5, 30.0], "elements": "O Si O O O O Si O O O Si O O O Si O O Si O Si O Si O O O Si O Si Si O Si Si O O O O Si O O O O O Si O O O O O Si Si Si Si O O O O O O O O Si O O Si Si Si O O Si O Si O O Hf O Hf Hf Hf Hf O Hf O Hf Hf O O Hf O Hf O Hf O Hf O O Hf O O O Hf O Hf O O O O O O O O O O Hf O O O O O O O O O O O Hf Hf Hf O Hf O O Hf O O O O Hf O Hf O Hf O O O Ce O O O O O O Ce Ce Ce O O O Ce O O Ce Ce O Ce O O O O", "tags": "010100001001101001000101011101000010001111011110110101011011111010010011112211221221121212112222111112212221122121222111122212211112121112222121111111111111111111111111", "positions_angstrom": [[2.121, 7.28, 5.438], [7.071, 8.321, 9.942], [10.264, 1.556, 8.174], [6.177, 3.238, 15.468], [2.691, 8.242, 7.928], [8.355, 8.876, 6.993], [4.831, 10.38, 6.322], [0.05, 10.174, 6.213], [2.572, 9.596, 13.214], [6.27, 8.581, 8.561], [0.687, 0.964, 6.95], [0.706, 7.482, 12.514], [4.005, 4.06, 13.29], [10.127, 7.461, 5.81], [1.497, 6.462, 11.518], [0.096, 8.623, 8.225], [5.405, 4.219, 6.588], [6.274, 5.372, 10.08], [1.073, 3.748, 7.778], [0.381, 2.865, 8.933], [3.674, 9.359, 5.744], [8.536, 3.615, 10.659], [3.021, 3.514, 5.915], [8.584, 4.334, 12.12], [0.8, 4.905, 5.455], [2.679, 6.325, 15.436], [4.423, 1.61, 14.362], [3.358, 2.631, 13.793], [0.868, 6.426, 6.022], [7.227, 4.112, 9.847], [1.425, 3.586, 6.203], [3.498, 0.993, 8.545], [4.831, 1.484, 5.848], [4.603, 10.494, 7.915], [8.665, 8.758, 10.094], [6.742, 6.724, 6.831], [9.913, 8.779, 6.763], [4.023, 2.496, 8.147], [3.431, 1.009, 10.155], [0.65, 2.079, 17.103], [9.166, 10.413, 12.259], [3.106, 6.194, 11.794], [6.857, 8.356, 7.075], [5.489, 5.124, 11.487], [2.924, 7.873, 19.287], [9.742, 3.792, 9.605], [7.078, 6.74, 10.246], [1.055, 6.288, 7.641], [3.937, 4.812, 11.832], [9.942, 7.51, 13.545], [1.317, 7.613, 8.531], [8.343, 9.163, 11.657], [0.813, 2.128, 5.8], [0.837, 5.0, 11.726], [2.126, 0.716, 7.692], [3.641, 7.548, 14.828], [3.452, 3.69, 10.767], [6.137, 9.443, 6.079], [8.411, 2.028, 11.001], [1.426, 7.185, 10.069], [3.574, 9.2, 14.402], [1.288, 2.363, 10.159], [8.831, 3.675, 14.836], [5.452, 5.758, 7.202], [8.794, 1.496, 12.481], [3.242, 7.932, 6.41], [4.287, 6.706, 6.595], [6.708, 9.183, 11.316], [4.372, 2.923, 6.604], [5.309, 5.519, 8.808], [2.698, 2.265, 10.895], [9.419, 6.095, 14.121], [0.327, 4.608, 16.445], [2.041, 3.512, 16.862], [2.112, 3.99, 22.414], [3.863, 5.404, 22.899], [8.945, 3.925, 20.338], [0.417, 0.847, 18.676], [3.862, 10.651, 22.913], [5.617, 6.516, 22.619], [5.339, 4.224, 17.005], [9.111, 3.986, 22.418], [0.362, 5.401, 22.899], [7.37, 1.256, 19.089], [3.921, 5.348, 20.793], [2.112, 1.264, 22.617], [8.866, 9.031, 20.25], [3.861, 9.277, 24.385], [3.837, 1.282, 19.251], [7.359, 4.028, 24.372], [2.717, 8.818, 17.365], [7.285, 2.676, 20.599], [9.113, 2.735, 24.001], [2.112, 9.238, 22.429], [3.859, 4.032, 24.37], [0.364, 10.65, 22.913], [1.884, 7.106, 16.655], [7.39, 5.239, 20.784], [1.99, 4.82, 18.489], [1.949, 9.182, 20.42], [9.378, 2.26, 19.132], [7.364, 5.402, 22.903], [0.362, 6.836, 24.43], [2.412, 10.407, 18.677], [3.863, 1.593, 24.43], [5.61, 3.992, 22.415], [5.61, 9.239, 22.43], [4.732, 8.238, 17.445], [6.588, 5.649, 16.137], [0.363, 1.592, 24.431], [0.365, 4.03, 24.37], [5.557, 0.558, 18.648], [2.113, 7.983, 24.009], [7.766, 1.488, 16.955], [7.368, 6.836, 24.433], [9.112, 1.259, 22.622], [5.615, 1.264, 22.619], [0.17, 7.953, 19.969], [3.548, 5.112, 16.131], [6.432, 3.25, 18.397], [7.622, 10.54, 20.743], [9.114, 6.514, 22.615], [9.111, 9.235, 22.428], [3.863, 6.837, 24.429], [5.759, 4.089, 20.251], [7.361, 10.649, 22.915], [5.613, 2.74, 24.0], [9.091, 4.849, 18.545], [2.3, 4.032, 20.305], [0.362, 4.843, 20.698], [0.346, 10.475, 20.636], [2.114, 2.74, 23.999], [0.668, 9.56, 17.422], [2.111, 6.516, 22.614], [5.363, 5.533, 18.683], [4.126, 2.85, 20.401], [9.375, 9.272, 16.497], [7.363, 1.59, 24.435], [9.114, 7.982, 24.009], [0.363, 9.277, 24.385], [5.614, 7.985, 24.01], [3.633, 10.414, 20.803], [7.358, 9.276, 24.386], [3.82, 2.743, 17.51], [7.15, 4.777, 13.935], [9.303, 7.434, 17.218], [6.373, 6.643, 13.777], [10.32, 8.597, 14.7], [7.444, 9.403, 15.842], [10.223, 2.046, 13.038], [2.565, 1.973, 12.489], [5.24, 7.462, 19.541], [0.892, 0.252, 14.121], [9.08, 3.277, 16.905], [8.643, 8.012, 12.719], [7.26, 7.963, 19.718], [1.745, 5.71, 14.322], [6.098, 7.703, 15.589], [7.521, 1.597, 13.473], [9.898, 0.51, 15.352], [6.394, 1.011, 15.208], [0.215, 6.305, 18.27], [8.972, 10.192, 18.53], [0.173, 4.316, 13.669], [5.16, 9.508, 14.458], [2.101, 2.848, 14.821], [2.822, 9.933, 15.68], [1.784, 2.235, 19.531]]}, "run_times": ["melt and quench of 2 cells with the learned potential PET-MAD, 64 runs (168 atoms): 2,114 to 5,692 s each on 4 vCPUs (AMD EPYC, Intel Xeon).", "r²SCAN relaxation, 128 runs (168 atoms): 595 to 18,327 s each on 16 vCPUs (AMD EPYC, Intel Xeon).", "HSE06 single point, 4 runs (168 atoms): 548 to 1,435 s each on 16 vCPUs (AMD EPYC, Intel Xeon)."]}